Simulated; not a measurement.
{"formula": "MnGa2S4", "space_group": "I-42m", "property": "refractive index and optical absorption", "method": {"name": "r²SCAN by independent particles, moved to HSE06's gap, without excitons, local fields, phonons or spin–orbit coupling", "program": "dft", "known_error": "We have no test on magnets, and in our tests on 54 other crystals with direct gaps over 1.2 eV, it missed the refractive index measured below the gap by 3% on average."}, "notes": ["In a magnet one shift for all transitions is crude, and those within an ion's own shell, which colour many such crystals, are missing.", "The onsets share the error of HSE06's gap. In our tests on eight chalcogenides of divalent manganese, HSE06 missed the measured gap by 0.3 eV on average, and was about 1 eV too narrow in the one oxide.", "The remaining notes are on the crystal's structure and ground state.", "r²SCAN can choose the wrong magnetic order, or give one to a crystal that really has none."], "caution": "Some of these results are doubtful; see the notes after them.", "structure": {"cell": {"a": 5.189, "c": 11.246}, "sites": [["Mn", "2a", 0, 0, 0], ["Ga", "4d", 0, 0.5, 0.25], ["S", "8i", 0.2371, 0.2371, 0.3722]], "relaxed_in": "r²SCAN", "starting_structure": "a calculated one from the Alexandria database"}, "values": {"refractive_index_at_long_wavelengths": 2.31, "electronic_permittivity": 5.32, "refractive_index_at_589_nm": 2.41, "refractive_index_at_589_nm_by_polarisation": {"across c": 2.39, "along c": 2.45}, "birefringence_at_long_wavelengths": 0.051, "birefringence_at_589_nm": 0.063, "abbe_number": null, "onset_of_direct_absorption_at_1_per_μm_eV": 2.82, "onset_above_band_gap_eV": 0.18, "onset_of_direct_absorption_at_10_per_μm_eV": 4.11, "direct_absorption_at_589_nm_per_μm": 0, "efficiency_of_an_ideal_solar_cell_0.5_μm_thick_by_direct_absorption_percent": 6.6}, "ground_state": {"method": "r²SCAN", "program": "dft", "energy_above_hull_meV_per_atom": 11, "magnetic_order": "antiferromagnetic"}, "notes_on_the_results": {"notes": ["Every transition is moved up by 0.85 eV, which makes the least direct gap 2.64 eV, as in HSE06. That is also its band gap.", "The transition across r²SCAN's least direct gap is weak: its Kane energy 2|p|²/m is 0.56 eV, as a mean over polarisations (0.84 across c and 0.00 along c). The first transition at that point whose mean Kane energy is 1 eV or more lies 0.57 eV higher.", "Some polarisation reaches 1 per μm at 2.70 eV, and at 3.17 eV all of them do, a spread of 0.46 eV. By axis, it is first reached at 2.74 eV across c and 3.17 eV along c.", "Up to 10 eV, the mean ε₂, smoothed by 0.1 eV, has peaks of 8.4 at 6.9 eV and 8.0 at 7.8 eV.", "The mean index rises by 0.0960 from 656 to 486 nm, for an Abbe number of 14.7, which doesn't count, since the crystal absorbs at or near those wavelengths.", "Sunlight (AM1.5G) offers 4.6 mA/cm² above the band gap of 2.64 eV, of which a film 500 nm thick on a mirror, with no reflection at its front, absorbs 3.1. With only the radiative loss of a perfect absorber with that gap, a film's efficiency would be 6.6%.", "The order of its spins splits polarisations that the given structure makes alike, so the spread of the onsets is unsure, and the birefringence may owe something to that order.", "The remaining notes are on the crystal's structure and ground state.", "The crystal lies 11 meV per atom above another structure of this formula, one from the Materials Project in space group I-4.", "Without a U, the gap in r²SCAN of a compound with moments on an open d shell can be several times too narrow."]}, "run_times": {"this_property": ["HSE06 single point with band energies (14 atoms, 3×3×3 k-mesh, bands at 7 k-points, spin-polarised): 40 s on 16 vCPUs (AMD EPYC).", "r²SCAN single point with independent-particle optics (14 atoms, 128 k-points, 64-point k-mesh for the optics, 133 bands, k·p interpolation between the k-points, spin-polarised): 51 s on 16 vCPUs (AMD EPYC).", "r²SCAN single point with independent-particle optics (14 atoms, 128 k-points, 1 k-point for the optics, 34 empty bands, spin-polarised): 22 s on 16 vCPUs (AMD EPYC).", "Together these used 30 vCPU-minutes."]}}